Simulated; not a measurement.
{"formula": "Ag2MgSnTe4", "space_group": "I-4", "property": "dielectric response", "method": {"name": "r²SCAN perturbation theory for the field, and r²SCAN+rVV10 finite displacements for the vibrations, at 0 K", "program": "dft"}, "notes": ["In our tests on crystals that have gaps under 1.5 eV and no Pb or Bi, the electronic permittivity was up to 40% off.", "The indices and the reflectance, at normal incidence, hold well below the gap and above the vibrations, and the polarisability is by Clausius and Mossotti's relation. A single permittivity is a mean over directions, and the single index and the reflectance follow from the mean electronic permittivity. The principal indices are listed lowest first, and the birefringence is their spread.", "Tensors have x along a and y in the plane of a and b, and a Born tensor is that of the atom at its site's listed position, with a row for each direction of the field. An element's sites are numbered in the structure's order.", "The listed frequencies are harmonic, at Γ and transverse, with each degenerate set given once. Stability away from Γ wasn't calculated.", "The static permittivity is for a cell that keeps its shape, so it leaves out any part from a piezoelectric strain.", "The values leave out spin–orbit coupling.", "The remaining notes are on the crystal's structure and ground state.", "r²SCAN+rVV10 puts Cu's and Ag's filled d levels too high, so such a compound's gap is typically 0.6 to 1.1 eV too narrow, and can close.", "With spin–orbit coupling a gap in r²SCAN+rVV10 is usually too narrow, so it needn't be nearer the real one than the gap without."], "caution": "Some of these results are doubtful; see the notes after them.", "structure": {"cell": {"a": 6.453, "c": 12.691}, "sites": [["Ag", "2a", 0, 0, 0], ["Ag", "2c", 0, 0.5, 0.25], ["Mg", "2b", 0, 0, 0.5], ["Sn", "2d", 0, 0.5, 0.75], ["Te", "8g", 0.2481, 0.2499, 0.8759]], "relaxed_in": "r²SCAN+rVV10", "starting_structure": "a calculated one from the Alexandria database"}, "values": {"static_permittivity": 11.3, "electronic_permittivity": 9.39, "ionic_permittivity": 1.93, "refractive_index": 3.06, "principal_refractive_indices": [3.056, 3.056, 3.08], "birefringence": 0.025, "reflectance_below_the_gap": 0.258, "electronic_polarisability_Å3_per_formula_unit": 46.5, "static_permittivity_tensor": [[11.2, 0, 0], [0, 11.2, 0], [0, 0, 11.6]], "electronic_permittivity_tensor": [[9.34, 0, 0], [0, 9.34, 0], [0, 0, 9.49]], "born_charges_e": [{"site": "Ag1", "mean": 1.09, "tensor": [[1.08, 0.22, 0], [-0.22, 1.08, 0], [0, 0, 1.11]]}, {"site": "Ag2", "mean": 1.16, "tensor": [[1.21, -0.06, 0], [0.06, 1.21, 0], [0, 0, 1.06]]}, {"site": "Mg", "mean": 1.94, "tensor": [[1.83, 0.52, 0], [-0.52, 1.83, 0], [0, 0, 2.16]]}, {"site": "Sn", "mean": 2.74, "tensor": [[2.72, 0.27, 0], [-0.27, 2.72, 0], [0, 0, 2.78]]}, {"site": "Te", "mean": -1.73, "tensor": [[-1.87, -0.02, -0.52], [0.45, -1.55, 0.05], [-0.47, -0.26, -1.78]]}], "infrared_active_frequencies_cm-1": [24, 47, 51, 57, 108, 120, 133, 134, 179, 182, 246, 253], "permittivity_that_each_adds": [0.03, 0.0, 0.05, 0.07, 0.16, 0.1, 0.2, 0.13, 0.41, 0.22, 0.21, 0.36], "other_optical_frequencies_cm-1": [118, 119, 134], "highest_polar_longitudinal_frequency_cm-1": 261}, "ground_state": {"method": "r²SCAN+rVV10", "program": "dft", "energy_above_hull_meV_per_atom": 35, "magnetic_order": "none"}, "notes_on_the_results": {"notes": ["The least direct gap is only 0.65 eV in r²SCAN, whose gaps are usually too narrow, so the electronic permittivity and the figures that follow from it may be too large. In our tests r²SCAN's ε∞ was 7% above measurement in GaAs, but 29% in Cu₂O, whose band edge has d states.", "Of the 1.93 that the ions add to the mean permittivity, 0.41 comes from the vibration at 179 cm⁻¹ (kinetic energy 57% Sn and 43% Te), 0.36 from that at 253 cm⁻¹ (87% Mg and 12% Te) and 0.22 from that at 182 cm⁻¹ (57% Sn and 43% Te). The lowest vibration that adds 0.1 or more is at 108 cm⁻¹ (64% Ag and 29% Te), and adds 0.16. The polar vibrations' mean frequency, weighted by what each adds and taken over inverse squares, is 145 cm⁻¹. That leaves out those under 57 cm⁻¹, which together add only 0.08.", "The lowest optical vibration's kinetic energy is 53% Ag and 43% Te, and the highest one's 87% Mg and 12% Te."], "on_the_method": {"known_error": "In our tests against measurements, in r²SCAN, electronic permittivities over 5, in transition metals' compounds, were typically 16% too high (12 crystals), and static ones under 20 in those compounds were 13% off (10, mostly measured at room temperature)."}}, "run_times": {"this_property": ["r²SCAN+rVV10 finite-difference Γ-point phonons with their ground state (8 atoms, 128 k-points): 1.9 min on 16 vCPUs (AMD EPYC).", "r²SCAN DFPT permittivity and Born charges with their ground state (8 atoms, 128 k-points, 128-point k-mesh for the density and further k-points of its own for the field's response): 57 s on 16 vCPUs (AMD EPYC).", "Together these used 45 vCPU-minutes."]}}